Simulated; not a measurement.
{"formula": "Zn4TeSe2S", "space_group": "I-42m", "property": "band gap", "method": {"name": "HSE06, without phonons or spin–orbit coupling, but for the values that name the coupling", "program": "dft", "known_error": "In our tests on 150 semiconductors to which it gave 1 to 4 eV, HSE06 missed the measured gap by 0.3 eV on average, and was up to about 1 eV too narrow in ionic ones."}, "notes": ["The change that spin–orbit coupling makes to the gap is from HSE06 made self-consistent with it.", "In our tests on 16 gaps under 4 eV, HSE06 with the coupling was 0.2 eV narrower than measured on average, and it can be 1 eV narrower in an ionic crystal."], "values": {"band_gap_eV": 2.41, "gap_type": "direct", "valence_top_at": "Γ", "conduction_bottom_at": "Γ", "least_direct_gap_eV": 2.41, "band_gap_with_spin_orbit_eV": 2.27, "least_direct_gap_with_spin_orbit_eV": 2.27}, "structure": {"cell": {"a": 5.71, "c": 11.393}, "sites": [["Zn", "8i", 0.2302, 0.2302, 0.3737], ["Te", "2a", 0, 0, 0], ["Se", "4d", 0, 0.5, 0.25], ["S", "2b", 0, 0, 0.5]], "relaxed_in": "r²SCAN", "starting_structure": "a calculated one from the Alexandria database"}, "ground_state": {"method": "r²SCAN", "program": "dft", "energy_above_hull_meV_per_atom": 21, "band_gap_eV": 1.89, "band_gap_with_spin_orbit_eV": 1.77, "magnetic_order": "none"}, "run_times": {"this_property": ["HSE06 single point, 2 runs (8 atoms): 26 s (16 k-points) and 45 s (75 k-points) on 16 vCPUs (Intel Xeon).", "HSE06+SOC single point (8 atoms, 16 k-points): 65 s on 16 vCPUs (AMD EPYC).", "Together these used 36 vCPU-minutes."]}}